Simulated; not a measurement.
{"formula": "MoCoSi", "space_group": "P2_1/m", "property": "orbital make-up of the electronic states", "method": {"name": "r²SCAN, with Löwdin's projections of the states", "program": "our DFT code", "known_error": "In our tests on 61 crystals, our DFT code and VASP agreed within 0.05 eV on a centre and 1 point on a share nine times in ten, but another choice of orbitals often changes a share by 10 to 60% of itself, and typically moves a centre by 0.1 eV, or by 0.3 for an early metal's d and 0.7 for a metal's p."}, "notes": ["Our DFT code projects the states on free atoms' orbitals, made orthogonal by Löwdin's method, and our own script averages over energy, so counts and shares are approximate.", "A shell's centre is the mean energy of the middle 80% of its filled states, over all its element's atoms, and its marks are the means around their 10% and 90% points. Its count includes its share of the bonds, so a formally empty shell has one too.", "Energies are from the Fermi level, and states are counted down to −12 eV, or −17 for Mo 4d and Si 3p. A shell may have gaps between its marks, so its centre is a mean and needn't be a level. Weight in a distant band can pull a mark far out, and the centre too.", "Densities of states are of both spins, and are converged to about 5%, except beside narrow peaks and in dips. Those at the Fermi level are averaged over about 0.1 eV, so beside a steep edge they take in its tail.", "The rest of the states lies in shells that aren't named, such as most elements' outer s, or in no orbital, as between the atoms. Most metals' empty p shells aren't projected on, so their neighbours' counts and shares take in part of that weight.", "The remaining notes are on the crystal's structure and ground state.", "r²SCAN puts the magnetic metals Cr, Fe and Co too low in energy beside many of their compounds, so one that has been made can seem unstable, most of all where that element is among its competing phases.", "r²SCAN can give a metal moments that are too large, or that the real one lacks, and can choose the wrong order."], "caution": "The crystal's structure or ground state is in some doubt; see the notes after the results.", "values": {"filled_shells": {"Mo 4d": {"electrons_per_atom": 5.4, "centre_eV": -3.04, "lower_mark_eV": -6.5, "upper_mark_eV": -0.6}, "Co 3d": {"electrons_per_atom": 7.9, "centre_eV": -2.28, "lower_mark_eV": -4.5, "upper_mark_eV": -0.8}, "Si 3p": {"electrons_per_atom": 2.9, "centre_eV": -4.45, "lower_mark_eV": -6.6, "upper_mark_eV": -2.1}}, "states_at_the_fermi_level_per_eV_per_atom": 0.56, "mean_states_per_eV_per_atom_in_ranges_from_the_fermi_level": {"−1.5 to 0 eV": 0.89, "−0.3 to 0 eV": 0.58, "0 to 0.3 eV": 0.73, "0 to 1.5 eV": 0.79}, "shares_at_the_fermi_level_percent": {"Mo 4d": 54, "Co 3d": 38, "Si 3p": 3, "the rest": 4}, "states_at_the_fermi_level_per_eV_per_atom_of_its_element": {"Mo 4d": 0.92, "Co 3d": 0.64, "Si 3p": 0.056}}, "structure": {"cell": {"a": 6.034, "b": 3.588, "c": 10.365, "beta": 90.29}, "sites": [["Mo", "2e", 0.0201, 0.25, 0.2082], ["Mo", "2e", 0.5271, 0.25, 0.1193], ["Mo", "2e", 0.6516, 0.25, 0.4224], ["Co", "2e", 0.0096, 0.25, 0.587], ["Co", "2e", 0.1442, 0.25, 0.9604], ["Co", "2e", 0.6401, 0.25, 0.7052], ["Si", "2e", 0.2312, 0.25, 0.4112], ["Si", "2e", 0.2698, 0.25, 0.7487], ["Si", "2e", 0.7701, 0.25, 0.9179]], "relaxed_in": "r²SCAN", "starting_structure": "a calculated one from the Alexandria database"}, "ground_state": {"method": "r²SCAN", "program": "our DFT code", "energy_above_hull_meV_per_atom": 47, "magnetic_order": "antiferromagnetic", "kind_of_order_is_decided_in_this_method": false}, "notes_on_the_results": {"notes": ["Within 1.5 eV of the Fermi level the density of states, per eV and atom and averaged over about 0.1 eV, is highest (1.20) at −1.15 eV. Within 1.5 eV of the Fermi level it is lowest (0.55) at −0.05 eV.", "The remaining notes are on the crystal's structure and ground state.", "The crystal lies 47 meV per atom above another structure of this formula, one from our own calculations in space group Cmcm.", "The magnetic order is undecided, since the lowest states are too close to rank with confidence."]}, "run_times": {"this_property": ["Our DFT code, r²SCAN single point with density of states (36 atoms, 160 k-points, 882-point k-mesh for the density of states, spin-polarised): 4.6 min on 16 vCPUs (AMD EPYC)."]}}